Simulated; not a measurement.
{"formula": "KGaPo2", "space_group": "I4/mcm", "property": "refractive index and optical absorption", "method": {"name": "r²SCAN+rVV10 by independent particles, moved to HSE06's gap, without excitons, local fields, phonons or spin–orbit coupling", "program": "dft", "known_error": "In our test on PbTe, whose gap spin–orbit coupling nearly closes, this method falsely made it a solar cell of 28% efficiency."}, "notes": ["If p, d or f levels of Po form a band edge, spin–orbit coupling mixes them, which can brighten a weak or forbidden transition, though not one that parity forbids, and can shrink the spread between polarisations.", "The onsets share the error of HSE06's gap. We have no test against measurement on compounds of Po or At, and in our tests on 56 of Tl, Pb or Bi, HSE06 without spin–orbit coupling missed the measured gap by 0.5 eV on average, and was usually too wide.", "Coordinates of k are in the reciprocal axes of the conventional cell.", "The remaining notes are on the crystal's structure and ground state.", "Nearly all the compounds of Po from which the hull is built are copies of like elements' compounds, so a missing competing phase is likelier than usual.", "Without spin–orbit coupling, the gap in r²SCAN+rVV10 of a compound of Pb, Bi or Po can be far wider than the real one, as it is in PbTe and Bi₂Te₃.", "With spin–orbit coupling a gap in r²SCAN+rVV10 is usually too narrow, so it needn't be nearer the real one than the gap without."], "caution": "Some of these results are doubtful; see the notes after them.", "structure": {"cell": {"a": 8.704, "c": 7.127}, "sites": [["K", "4a", 0, 0, 0.25], ["Ga", "4b", 0, 0.5, 0.25], ["Po", "8h", 0.1705, 0.6705, 0]], "relaxed_in": "r²SCAN+rVV10", "starting_structure": "a guess, made by putting other elements into another crystal's structure, with its cell estimated from like compounds, by learned potentials and a fit to DFT's volumes"}, "values": {"refractive_index_at_long_wavelengths": 2.99, "electronic_permittivity": 8.96, "refractive_index_at_589_nm": 4.05, "refractive_index_at_589_nm_by_polarisation": {"across c": 3.9, "along c": 4.33}, "birefringence_at_long_wavelengths": 0.386, "birefringence_at_589_nm": 0.432, "abbe_number": null, "onset_of_direct_absorption_at_1_per_μm_eV": 1.85, "onset_above_band_gap_eV": 1.01, "onset_of_direct_absorption_at_10_per_μm_eV": 2.19, "direct_absorption_at_589_nm_per_μm": 5.1, "efficiency_of_an_ideal_solar_cell_0.5_μm_thick_by_direct_absorption_percent": 9.4}, "ground_state": {"method": "r²SCAN+rVV10", "program": "dft", "energy_above_hull_meV_per_atom": 0, "magnetic_order": "none"}, "notes_on_the_results": {"notes": ["Spin–orbit coupling takes much of HSE06's gap, so this spectrum, which lacks it, may be far from the real one.", "Every transition is moved up by 0.38 eV, which makes the least direct gap 1.13 eV, as in HSE06. The band gap in HSE06 is 0.85 eV, and without phonons nothing is absorbed between the two.", "The transition across r²SCAN+rVV10's least direct gap, at the zone-boundary point k = (1, 0, 0), is forbidden or nearly so: its Kane energy 2|p|²/m is under 0.01 eV. The first transition at that point whose mean Kane energy is 1 eV or more lies 1.30 eV higher.", "Direct absorption that is under 1 per μm, but can still matter in a thick piece, begins at the least direct gap of 1.13 eV.", "Some polarisation reaches 1 per μm at 1.84 eV, and at 1.99 eV all of them do, a spread of 0.16 eV. By axis, it is first reached at 1.84 eV across c and 1.99 eV along c.", "Up to 8 eV, the mean ε₂, smoothed by 0.1 eV, has peaks of 12 at 2.7 eV and 12 at 5.7 eV.", "Light of 589 nm lies above the direct gap, so the index there is the real part of a complex one, which we haven't tested and which can change fast with the wavelength. The mean index rises by 0.1738 from 656 to 486 nm, for an Abbe number of 17.6, which doesn't count, since the crystal absorbs at or near those wavelengths.", "Sunlight (AM1.5G) offers 52.4 mA/cm² above the band gap of 0.85 eV, of which a film 500 nm thick on a mirror, with no reflection at its front, absorbs 19.1 by direct transitions. With only the radiative loss of a perfect absorber with that gap, a film's efficiency would be 9.4%.", "Spin–orbit coupling, which is left out, narrows the band gap by 0.59 eV, but hardly changes the least direct one. A solar cell's efficiency could be far from this one."]}, "run_times": {"this_property": ["HSE06 single point with band energies (8 atoms, 63 k-points, bands at 3 k-points): 28 s on 16 vCPUs (Intel Xeon).", "r²SCAN+rVV10 single point with independent-particle optics, 2 runs (8 atoms, 5×5×5 k-mesh): 15 s (1 k-point for the optics, 14 empty bands) and 1.8 min (47 empty bands, k·p interpolation between the k-points) on 4 vCPUs (AMD EPYC).", "Together these used 16 vCPU-minutes."]}}